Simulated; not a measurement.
{"formula": "Nb6AlSn", "space_group": "Pm-3", "property": "Bader charges", "method": {"name": "r²SCAN, with Bader's analysis of the density", "program": "our DFT code", "known_error": "In our tests on over 100 crystals, our DFT code's and VASP's mean charges of an element differed by 0.01 e in the median, and by about 0.3 e at most, in perchlorates, where our DFT code's match a calculation with all the electrons."}, "notes": ["A Bader charge is not an oxidation state: in a salt it's usually smaller, and in an alloy it also counts how the atoms share the space.", "Our own script averages the atoms' charges, and gives any maximum of the density on a bond between two like atoms of a non-metal or metalloid to those atoms.", "Electrons between the atoms, as in an electride, count as an atom's unless the density has a maximum there.", "The values leave out spin–orbit coupling."], "caution": "The crystal's structure or ground state is in some doubt; see the notes after the results.", "values": {"mean_charges_e": {"Nb": 0.18, "Al": -0.01, "Sn": -1.07}, "mean_basin_volumes_Å3": {"Nb": 17.9, "Al": 14.7, "Sn": 22.4}}, "structure": {"cell": {"a": 5.245}, "sites": [["Nb", "6f", 0.2411, 0, 0.5], ["Al", "1a", 0, 0, 0], ["Sn", "1b", 0.5, 0.5, 0.5]], "relaxed_in": "r²SCAN", "starting_structure": "a calculated one from the Materials Project"}, "ground_state": {"method": "r²SCAN", "program": "our DFT code", "energy_above_hull_meV_per_atom": 23, "magnetic_order": "ferromagnetic", "kind_of_order_is_decided_in_this_method": false}, "notes_on_the_results": {"notes": ["The remaining notes are on the crystal's structure and ground state.", "The magnetic order is undecided, since the lowest states are too close to rank with confidence. DFT often gives a metal weak moments that the real one lacks, so this one's may not be real."]}, "run_times": {"this_property": ["Our DFT code, r²SCAN single point with Bader charges (8 atoms, 686 k-points, spin-polarised): 49 s on 4 vCPUs (AMD EPYC)."]}}